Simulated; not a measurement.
{"formula": "BaSeO3", "space_group": "P2_1/m", "property": "spin–orbit splittings at the band edges", "method": {"name": "r²SCAN with spin–orbit coupling", "program": "dft", "known_error": "In our tests on 11 semiconductors with no atom heavier than tellurium, r²SCAN's split-off energies were typically 5% under the measured ones (in Carrier and Wei, arXiv:cond-mat/0403409), while its gaps are usually too narrow, and its spin splittings have had only one test against measurement (Sakano et al., arXiv:1205.3005)."}, "notes": ["The bands, and so the gap, were made self-consistent with spin–orbit coupling, with no atom moved.", "The crystal has an inversion, which with time reversal keeps every level twofold, so no band's spins are split.", "Coordinates of k are in the reciprocal axes of the conventional cell.", "The remaining notes are on the crystal's structure and ground state.", "The gap in r²SCAN is typically 20 to 30% too narrow, by our tests."], "structure": {"cell": {"a": 4.709, "b": 5.66, "c": 6.865, "beta": 107.1}, "sites": [["Ba", "2e", 0.1567, 0.25, 0.2923], ["Se", "2e", 0.4321, 0.25, 0.8383], ["O", "2e", 0.8067, 0.25, 0.8812], ["O", "4f", 0.3236, 0.017, 0.677]], "relaxed_in": "r²SCAN", "starting_structure": "a calculated one from the Materials Project"}, "values": {"r²SCAN_gap_without_the_coupling_eV": 4.36, "r²SCAN_gap_with_the_coupling_eV": 4.36, "valence_top_at": "near k = (0.5, 0.28, −0.5)", "conduction_bottom_at": "near k = (0.5, 0.28, −0.5)", "valence_spin_splitting_meV": 0, "valence_spin_splitting_coefficient_α_eV_Å": 0, "conduction_spin_splitting_meV": 0, "conduction_spin_splitting_coefficient_α_eV_Å": 0}, "ground_state": {"method": "r²SCAN", "program": "dft", "energy_above_hull_meV_per_atom": 0, "magnetic_order": "none"}, "notes_on_the_results": {"notes": ["Without the coupling, neither edge is a threefold level that lies clear of the other bands, so no split-off energy is given."]}, "run_times": {"this_property": ["r²SCAN+SOC single point with band energies (10 atoms, 60 k-points, with a search for the band edges): 2.8 min on 16 vCPUs (AMD EPYC)."]}}